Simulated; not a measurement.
{"formula": "PdCu2Au6", "space_group": "C2/m", "property": "plasma frequency and Fermi velocity", "method": {"name": "r²SCAN", "program": "The DFT code and BoltzTraP2 26.3.1", "known_error": "In our tests on 28 metals, its plasma frequencies missed the measured ones by 13% in the median and were mostly too high, most of all in the magnets Fe and FeSn, at 1.7 and 2.6 times the measured."}, "notes": ["BoltzTraP2 interpolated the bands from 3120 irreducible k-points. The sums over the Fermi surface are at 300 K, without spin–orbit coupling. The plasma frequency is Drude's, unscreened. All electrons are taken to have one mean free path λ, which isn't calculated. Correlations that make electrons heavier are left out."], "values": {"plasma_frequency_eV": 6.99, "rms_fermi_velocity_1e5_m_per_s": 9.96, "resistivity_times_mean_free_path_1e-16_ohm_m2": 10.4, "lowest_plasma_frequency_eV": 6.55, "highest_plasma_frequency_eV": 7.42, "resistivity_times_mean_free_path_along_best_axis_1e-16_ohm_m2": 9.34, "resistivity_times_mean_free_path_along_worst_axis_1e-16_ohm_m2": 11.4}, "structure": {"cell": {"a": 9.054, "b": 4.028, "c": 8.455, "beta": 111.68}, "sites": [["Pd", "2a", 0, 0, 0], ["Cu", "4i", 0.3419, 0, 0.4436], ["Au", "4i", 0.0209, 0, 0.3474], ["Au", "4i", 0.3183, 0, 0.7602], ["Au", "4i", 0.3386, 0, 0.1163]], "relaxed_in": "r²SCAN", "starting_structure": "a calculated one from the Alexandria database"}, "ground_state": {"method": "r²SCAN", "program": "dft", "energy_above_hull_meV_per_atom": 7, "magnetic_order": "none"}, "notes_on_the_results": {"notes": ["The plasma frequency is 7.42 eV at 4° from a, 6.98 along b and 6.55 at 4° from the normal to the ab plane, with a root mean square of 6.99. On their own k-mesh, these sums have 0.30 states per eV and atom at the Fermi level.", "The resistivity times λ is 9.34 × 10⁻¹⁶ Ω m² at 8° from a, 10.6 along b and 11.4 at 8° from the normal to the ab plane, with a harmonic mean of 10.4."]}, "run_times": {"this_property": ["r²SCAN single point with band energies, 10 runs (9 atoms, 320 k-points): from 7 s (bands at 148 k-points) to 71 s (bands at 1,040 k-points) on 16 vCPUs, summing to 3.9 min.", "BoltzTraP2, band interpolation and Boltzmann transport, 4 runs (9 atoms, 5 bands): from 12 s (1,101 irreducible k-points) to 47 s (3,120 irreducible k-points) on 4 vCPUs (Intel Xeon), summing to 85 s.", "Together these used 68 vCPU-minutes."]}}